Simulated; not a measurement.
{"film": "amorphous TiSi₂O₆", "gas": "Cl₂", "method": "Plane-wave PAW DFT in VASP 6.6.1, at Γ, in fixed periodic cells with one neutral molecule or atom of the gas. The learned potential PET-MAD-S 1.6, with D3, proposed the sites and paths, and chose the optimiser's steps. Any structure here was then relaxed on r²SCAN+rVV10's own forces, with a cutoff of 400 eV and VASP's standard PAW datasets for most non-metals. Those settings also gave the vibrations, and leave multiple bonds such as N₂'s about 1% too long. Energies are single points at those structures, with more accurate datasets and a cutoff of 600 eV, in r²SCAN+rVV10, rev-vdW-DF2, PBE0-D3(BJ) and r²SCAN. The last lacks long-range dispersion, and any of them may prefer another site or path than the first's. Spin is assumed to be absent. Energies have no zero-point or thermal term, unless they say so.", "cells": "The film is modelled by 5 periodic cells, with no surface, which were chosen from 8 for a low energy and a wide gap. They were quenched from the melt, with springs to keep hot anions from pairing: 3 by the learned potential NEP89, under 1 GPa, at a median of about 10 K/ps and 2 by the learned potential PET-MAD-S 1.6 at a median of about 300 K/ps. The learned potential PET-MAD-S 1.6 then annealed each briefly and kept whichever of 210 or more local disturbances lowered it, and r²SCAN+rVV10 relaxed it to zero stress. This case tried 5 of them, with their atoms relaxed again in VASP.", "check_against_measurements": "This case has no verdict of its own. r²SCAN+rVV10's medians, with zero-point energy, were compared with measurements by marks that were set beforehand. For He, Ne, H₂, O₂, Ar and N₂ in plain, melt-quenched amorphous SiO₂ they're 0.07 eV from silica glass's heats of solution on average, and five bind too strongly. That passes the mark of 0.1 eV, but is 64% of their mean size, so it shows little more than that they're small. SiO₂ of ordinary density that was built by bond switching does the same.", "known_errors": "These are in r²SCAN+rVV10, with percentages of the values' mean size. A case's cells scatter by 0.12 eV (33%) on average, as a standard deviation, so a median of five is itself rough. In cells of 22 films, nearly all of light elements, eight k-points, relaxing at the final settings, or single points in a second code (our DFT code) each moved the value by at most 0.006 eV (under 2%) on average, as did eight copies of the cell with one molecule, in the learned potential. A harder search from another seed found a site more than 0.05 eV lower in 1 of 30 cells, by 0.38 eV (57% of that one).", "film_alone": {"atoms_in_a_cell": {"O": 72, "Si": 24, "Ti": 12}, "density_g_per_cm3": 2.49, "median_gap_at_Γ_eV": {"r²SCAN+rVV10": 3.71, "rev-vdW-DF2": 3.31, "PBE0-D3(BJ)": 5.78, "r²SCAN": 3.71}}, "definitions": "A cell's energy of solution is that of moving one molecule or atom from the vacuum to the lowest site found in that cell, and is negative where it binds. The gas has to stay whole, with no new covalent bond, though it may bind to a metal's ion, and H₂O, NH₃, HF and H₂ to any cation. The potential relaxed it from dozens of starts in each cell, and r²SCAN+rVV10 from the lowest few of those. A real film also has rare sites that cells so small lack, which could hold the first of a gas more tightly. The gas's vibrations are harmonic, with the film held. One whose force constant is negative or under 0.05 eV/Å² is listed as soft, and is raised to that wherever it's used. The film's strain energy is that of its atoms as they stand, with the gas taken away, minus the relaxed film's. Two of the film's atoms count as bonded up to 0.33 Å beyond their covalent radii's sum, but not a metal to a metal, Si or Ge, nor two cations that only share an edge. A bond is listed as broken or made only if their distance also changes by more than 0.5 Å.", "cells_with_a_value": 5, "doubts": ["Some of these results are doubtful; see the notes after them."], "free_gas_in_r²SCAN+rVV10": {"bonds_Å": [1.98], "wavenumbers_per_cm": [560]}, "median_energy_of_solution_eV": {"r²SCAN+rVV10": -0.57, "rev-vdW-DF2": -0.47, "PBE0-D3(BJ)": -0.52, "r²SCAN": -0.11}, "methods_with_dispersion_agree": {"on_the_sign": true, "spread_eV": 0.1, "as_a_percent_of_r²SCAN+rVV10's": 18}, "r²SCAN+rVV10's_median_with_the_gas's_zero-point_energy_eV": -0.54, "by_cell": {"cell 1": {"energy_above_the_free_gas_eV": {"r²SCAN+rVV10": -0.45, "rev-vdW-DF2": -0.33, "PBE0-D3(BJ)": -0.37, "r²SCAN": 0.03}, "r²SCAN+rVV10": {"zero-point_energy_above_the_free_gas's_eV": 0.03, "gas's_wavenumbers_per_cm": [60, 90, 100, 140, 150, 540], "gas's_bonds_Å": [1.984], "nearest_contacts_Å": "Cl···O 2.50, Cl···O 2.64, Cl···O 3.08, Cl···O 3.13, Cl···O 3.23, Cl···O 3.27", "gas's_Bader_charge": -0.04, "from_its_centre_to_the_untouched_film's_nearest_atom_Å": 3.06, "film's_largest_move_Å": "O 0.19", "film's_strain_energy_eV": 0.09, "film's_bonds_changed": "none", "gas's_atoms_from_its_centre_Å": "Cl 0.83 -0.53 0.14; Cl -0.83 0.53 -0.14", "film's_atoms_within_4_Å_of_that_centre": "O 1.23 2.53 -1.38; O -1.70 -2.51 -0.80; O -1.52 -2.44 1.83; O 2.58 -2.16 0.89; O -0.03 2.08 2.81; O -1.82 0.16 3.06; O 2.02 0.47 -2.91; O -2.91 2.03 0.44; Si -1.25 -3.32 0.52; O 2.43 2.14 1.84; Si 0.34 3.69 -0.71; O 0.33 -3.75 0.45; O -1.23 3.46 -1.02; Ti -2.71 -1.23 2.45; Si 2.37 1.96 -2.37; O 0.59 3.74 0.88; O -3.71 -0.46 1.12; Si 1.13 3.03 2.21; Si -0.66 0.98 3.80"}}, "cell 2": {"energy_above_the_free_gas_eV": {"r²SCAN+rVV10": -0.63, "rev-vdW-DF2": -0.51, "PBE0-D3(BJ)": -0.58, "r²SCAN": -0.2}, "r²SCAN+rVV10": {"zero-point_energy_above_the_free_gas's_eV": 0.03, "gas's_wavenumbers_per_cm": [40, 70, 90, 110, 130, 540], "gas's_bonds_Å": [1.986], "nearest_contacts_Å": "Cl···O 2.83, Cl···O 3.10, Cl···O 3.13, Cl···O 3.16, Cl···O 3.23, Cl···Ti 3.24", "gas's_Bader_charge": 0.0, "from_its_centre_to_the_untouched_film's_nearest_atom_Å": 2.89, "film's_largest_move_Å": "O 0.12", "film's_strain_energy_eV": 0.04, "film's_bonds_changed": "none", "gas's_atoms_from_its_centre_Å": "Cl -0.88 -0.40 -0.22; Cl 0.88 0.40 0.22", "film's_atoms_within_4_Å_of_that_centre": "O 0.72 -0.06 -2.92; O 0.64 -2.61 1.78; O -0.03 -0.12 3.28; O -0.81 2.21 -2.52; O 2.66 -1.63 -1.98; Si -0.29 1.03 -3.54; O -2.93 2.06 0.99; Ti -0.43 -3.67 0.76; O 3.66 0.92 0.09; Si 2.29 -0.43 -3.00; O -3.28 -1.03 1.69; O -0.16 -3.71 -1.05; Ti 0.31 -1.91 3.41; Ti -3.81 0.48 0.86; O -3.88 -0.02 -0.87"}}, "cell 3": {"energy_above_the_free_gas_eV": {"r²SCAN+rVV10": -0.03, "rev-vdW-DF2": 0.11, "PBE0-D3(BJ)": 0.11, "r²SCAN": 0.49}, "r²SCAN+rVV10": {"zero-point_energy_above_the_free_gas's_eV": 0.04, "gas's_wavenumbers_per_cm": [90, 100, 150, 180, 180, 530], "gas's_bonds_Å": [1.982], "nearest_contacts_Å": "Cl···Ti 2.76, Cl···O 2.84, Cl···O 2.87, Cl···O 2.91, Cl···O 2.92, Cl···O 2.95", "gas's_Bader_charge": 0.0, "from_its_centre_to_the_untouched_film's_nearest_atom_Å": 2.7, "film's_largest_move_Å": "Ti 0.70", "film's_strain_energy_eV": 0.31, "film's_bonds_changed": {"broken": {"Ti–O": 1}, "made": {"Ti–O": 1}}, "gas's_atoms_from_its_centre_Å": "Cl 0.50 -0.66 0.55; Cl -0.50 0.66 -0.55", "film's_atoms_within_4_Å_of_that_centre": "O -1.54 0.63 2.35; O 0.74 -0.88 -2.68; O 0.77 1.89 2.09; O -3.19 -0.28 0.47; O 2.73 1.77 0.47; Si -2.62 -0.51 1.95; Ti -3.13 0.26 -1.27; Si 1.63 2.77 1.07; O 0.64 3.33 -0.08; O 1.67 -2.79 -1.07; O -1.13 -3.30 0.08; Si -0.60 1.83 2.93; Si 2.06 -1.73 -2.25; O -0.33 1.46 -3.26; O -2.19 -2.10 2.13; O 3.24 -0.77 -1.70; Si 0.81 0.41 -3.69; O -2.72 1.93 -1.85; O 0.19 -3.07 2.40; O -2.84 -0.96 -2.50; O 3.22 -1.99 1.01; Si -1.27 -3.39 1.69"}}, "cell 4": {"energy_above_the_free_gas_eV": {"r²SCAN+rVV10": -0.57, "rev-vdW-DF2": -0.47, "PBE0-D3(BJ)": -0.52, "r²SCAN": -0.11}, "r²SCAN+rVV10": {"zero-point_energy_above_the_free_gas's_eV": 0.02, "gas's_wavenumbers_per_cm": [30, 60, 70, 90, 100, 550], "gas's_bonds_Å": [1.984], "nearest_contacts_Å": "Cl···O 3.22, Cl···O 3.23, Cl···O 3.24, Cl···O 3.26, Cl···O 3.32, Cl···O 3.38", "gas's_Bader_charge": 0.01, "from_its_centre_to_the_untouched_film's_nearest_atom_Å": 2.98, "film's_largest_move_Å": "O 0.69", "film's_strain_energy_eV": 0.08, "part_of_that_which_stays_once_the_film_is_relaxed_without_the_gas_eV": 0.08, "film's_bonds_changed": {"made": {"Ti–O": 1}}, "gas's_atoms_from_its_centre_Å": "Cl 0.81 -0.16 0.54; Cl -0.81 0.16 -0.54", "film's_atoms_within_4_Å_of_that_centre": "O -1.60 -2.38 1.27; O 0.60 3.07 -0.47; O -0.63 2.44 2.03; O 1.47 0.47 -3.02; Si -0.32 3.48 0.82; O 1.54 -3.02 -1.33; Si -0.94 -2.64 2.73; O -0.88 -1.26 3.60; O -1.03 0.34 -3.79"}}, "cell 5": {"energy_above_the_free_gas_eV": {"r²SCAN+rVV10": -0.71, "rev-vdW-DF2": -0.62, "PBE0-D3(BJ)": -0.65, "r²SCAN": -0.28}, "r²SCAN+rVV10": {"zero-point_energy_above_the_free_gas's_eV": 0.02, "gas's_wavenumbers_per_cm": [40, 60, 80, 90, 110, 540], "gas's_bonds_Å": [1.983], "nearest_contacts_Å": "Cl···Ti 2.97, Cl···O 3.05, Cl···O 3.25, Cl···O 3.27, Cl···O 3.30, Cl···O 3.36", "gas's_Bader_charge": 0.01, "from_its_centre_to_the_untouched_film's_nearest_atom_Å": 3.08, "film's_largest_move_Å": "O 0.09", "film's_strain_energy_eV": 0.03, "film's_bonds_changed": "none", "gas's_atoms_from_its_centre_Å": "Cl 0.26 0.03 0.96; Cl -0.26 -0.03 -0.96", "film's_atoms_within_4_Å_of_that_centre": "O 2.30 2.13 -0.47; O -2.35 2.24 0.60; O -0.27 -3.32 -0.20; O -0.10 3.32 -0.35; Ti 0.36 -2.75 -1.98; O 2.02 -2.53 -1.14; O 3.17 -0.21 -1.40; O -1.47 -2.42 -2.43; Si 3.54 1.08 -0.53; Si -1.29 3.45 0.74; O -3.16 -2.03 -0.44; Si 1.53 3.53 -0.28; O -0.13 -2.91 2.54; O -3.09 -1.36 2.11"}}}, "notes_on_the_results": {"doubts": ["The gas broke up or bonded to the film in 28 of the learned potential's 1182 relaxations to a site. Those runs are left out. Many starts force it into tight places, so that share isn't a likelihood. Such a reaction could hold it more tightly, or carry it through in another form.", "At cell 3's lowest site, the film has settled 0.09 eV below its first form, even with the gas taken out, so that energy counts from the settled film."]}, "run_times": ["r²SCAN+rVV10 relaxation and vibrations of the free gas, in VASP (2 atoms): 328 s on 16 vCPUs (AMD EPYC).", "single points in r²SCAN+rVV10, then rev-vdW-DF2, then r²SCAN, then PBE0-D3(BJ), in VASP, 18 runs (2 to 110 atoms): 321 to 5,145 s each on 16 vCPUs (AMD EPYC, Intel Xeon).", "r²SCAN+rVV10 relaxation of the film alone, in VASP, 12 runs (108 atoms): 319 to 3,994 s each on 16 vCPUs (AMD EPYC, Intel Xeon).", "the search for sites and paths with the learned potential PET-MAD-S 1.6, 5 runs (110 atoms): 3,118 to 10,481 s each on 16 vCPUs (AMD EPYC).", "r²SCAN+rVV10 relaxation of the gas at a site, in VASP, 13 runs (110 atoms): 292 to 1,002 s each on 16 vCPUs (AMD EPYC, Intel Xeon).", "r²SCAN+rVV10 search for the saddle at a top, in VASP, 52 runs (110 atoms): 577 to 3,382 s each on 16 vCPUs (AMD EPYC, Intel Xeon).", "r²SCAN+rVV10 relaxations from both sides of the highest top, in VASP, 5 runs (110 atoms): 1,682 to 3,857 s each on 16 vCPUs (AMD EPYC, Intel Xeon).", "single points in r²SCAN+rVV10, in VASP, 10 runs (108 atoms): 392 to 728 s each on 16 vCPUs (AMD EPYC, Intel Xeon).", "r²SCAN+rVV10 vibrations of the gas in the held film, in VASP, 10 runs (110 atoms): 1,201 to 2,559 s each on 16 vCPUs (AMD EPYC, Intel Xeon)."]}